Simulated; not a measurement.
{"step": "SiH3CH3* → SiH2CH3* + H*", "face": "tetragonal MoSi₂(110)", "about": "Part of a network of reactions for the thermal atomic layer deposition of MoSi2 on itself. The slab was cut from the crystal at rev-vdW-DF2's lattice (a = 3.215, c = 7.867 Å), and is 6.8 Å thick, with its lowest 50% of atoms held and Mo and Si outermost. In rev-vdW-DF2 its surface energy is 8% above that of the lowest face that was tried, (112), at chemical potentials midway between those of the film's equilibria with its two neighbouring solids. In rev-vdW-DF2's tests of this slab with Cl, CO and an adatom, a finer k-mesh than the energies' moved an energy of adsorption by up to 0.005 eV (0.2%), a wider cell (where the site was the same) by 0.007 eV (0.3%), and more held layers by 0.04 eV (2.1%), where the percentages are of those energies' mean size. The film is taken to be this form of the crystal, though it may grow in another, or be amorphous.", "method": "Plane-wave PAW DFT in our DFT code. rev-vdW-DF2 made the structures and vibrations, from starts that learned potentials proposed, and r²SCAN+rVV10, optB88-vdW and RPBE are single points on those structures. optB88-vdW is close kin to rev-vdW-DF2, so their agreement shows little, and RPBE has no dispersion, so it binds large fragments too weakly. A star marks what is adsorbed. Each fragment is alone in its cell on a clean face, where a film that grows is crowded and rough. Energies are electronic, with no zero-point energy unless they say so. The slab is Mo28Si56, with its lowest 42 atoms held, in a cell of 1.25 nm² by 25 Å, with a dipole correction. Its k-mesh is 2×2 shifted for structures and 3×3 for energies, which are extrapolated from a Gaussian smearing of 0.2 eV. Each energy had a search for lower electronic states. rev-vdW-DF2's also tested for a magnet, and the other methods have spin only where it found one. Wavenumbers are with the slab held still, so by the reduced mass the stretch of a bond to one of its atoms is too low, by up to about half where that atom is much the lighter. Reactants and products are each at their lowest found, and apart, from runs that aren't among those timed here. For a metal complex that any cycle doses, a whole silane, H2, O2, O3 and N2O, that is only among the forms in which it lands from the gas. Free molecules and solids were relaxed in rev-vdW-DF2 too, in cells and meshes of their own, and each method has one cutoff for them and the slab. Atoms count as bonded within 1.22 times the sum of their covalent radii plus 0.1 Å, and hollows of different stacking aren't told apart.", "search": "The learned potential PET-MAD began 18 scans and 40 guesses with the bonds half made, and refined the lowest, which it also tried at 24 other places. Another learned potential climbed from 32 copies of the lowest tops. DFT tried 2 of the lowest paths, and a lower one may exist. Moves between sites and conformers are taken to be faster than the step. One calculator jumped between all these structures, which is the likely cause of any warning on its trajectory's energy.", "known_errors": ["Against 15 barriers of small molecules on Ru, Rh, Ir and NiAl, derived from measurements (three are those of functionals that match molecular beams, one of them RPBE), the mean absolute error was 0.41 eV (46% of the mean size) in rev-vdW-DF2, 0.50 (55%) in r²SCAN+rVV10, 0.35 (39%) in optB88-vdW and 0.16 (18%) in RPBE. On average rev-vdW-DF2 put the 7 from the gas 0.56 eV (77%) too low, the 5 splittings on the surface 0.29 eV (31%) too low and the 3 recombinations 0.28 eV (22%) too high. In rev-vdW-DF2, 29 differences between them of over 0.2 eV (0.87 on average) were 58% off, and 86% had the right sign. So rev-vdW-DF2 missed our pass mark (0.2 eV and 25%, with differences under 50% off and 85% right in sign). RPBE met it. Trends between faces are barely tested. No measured case had a halogen, a precursor or a large ligand, or was on Mo or a silicide.", "A random 162 steps were searched again on PET-MAD alone, about three times as hard and from another seed. In rev-vdW-DF2 its top was over 0.1 eV lower (about 14% of a typical barrier) in 24, and that much higher in 11. Only 10 of the lower ones were converged saddles that lead to the products, and those were at most 0.5 eV lower.", "As a test of the program alone, VASP made r²SCAN+rVV10 single points on the same structures for 1099 steps of smaller fragments without spin. Its barriers differed from our DFT code's by a mean 0.004 eV (0.6% of their mean size), and by at most 0.03."], "outcome": "The top is a saddle that was converged on DFT's forces, with a negative curvature along its mode. DFT relaxations from its two sides gave the structures before and after it. Those could stop at 0.05 eV/Å, so either may be a shelf and no true minimum. The Si–H distance is already 1.91 Å in the minimum before this saddle, which is past what counts as a bond. ", "top_above_the_reactants_eV": {"rev-vdW-DF2": 0.01, "r²SCAN+rVV10": 0.02, "optB88-vdW": 0.01, "RPBE": 0.02, "range": "0.01 eV, of values near zero (0.01 eV without RPBE)"}, "top_above_the_free_molecule_eV": {"rev-vdW-DF2": -1.35, "r²SCAN+rVV10": -1.45, "optB88-vdW": -1.2, "RPBE": -0.51, "range": "0.94 eV, 83% of their mean size (0.25 eV without RPBE)", "signs": "agree"}, "reaction_energy_eV": {"rev-vdW-DF2": 0.03, "r²SCAN+rVV10": 0.13, "optB88-vdW": -0.03, "RPBE": -0.01, "range": "0.16 eV, of values near zero (0.16 eV without RPBE)", "signs": "too near zero to tell"}, "rates": {"about": "By transition-state theory, at kT/h over the highest in free energy of the top and the two sides, with no tunnelling, diffusion or count of equivalent paths. Where two fragments meet, a constant is per site, and is to be multiplied by both coverages. The adsorbate's atoms vibrate harmonically on a rigid slab, with imaginary modes and those under 50 cm⁻¹ raised to that, which understates the entropy of what is loosely bound.", "°C": [200, 300, 400], "forward": {"rev-vdW-DF2_zero_point_change_to_the_top_eV": -0.02, "rev-vdW-DF2_prefactor_over_the_top_at_300_°C_per_s": "4.9e+12", "log10_rate_constant_per_s": {"rev-vdW-DF2": [12.7, 12.7, 12.8], "r²SCAN+rVV10": [11.6, 12.0, 12.3], "optB88-vdW": [12.7, 12.7, 12.8], "RPBE": [12.6, 12.7, 12.7], "range": [1.1, 0.7, 0.5], "range_without_RPBE": [1.1, 0.7, 0.5]}}, "backward": {"rev-vdW-DF2_zero_point_change_to_the_top_eV": -0.02, "rev-vdW-DF2_prefactor_over_the_top_at_300_°C_per_s": "3.6e+12", "log10_rate_constant_per_s": {"rev-vdW-DF2": [13.0, 12.9, 12.9], "r²SCAN+rVV10": [13.0, 13.1, 13.1], "optB88-vdW": [12.3, 12.4, 12.4], "RPBE": [12.4, 12.5, 12.5], "range": [0.7, 0.7, 0.7], "range_without_RPBE": [0.7, 0.7, 0.7]}}, "from_the_gas": {"about": "Of an ideal gas that is trapped at every collision, and then either leaves or takes this step, on 15 sites a nm².", "collisions_per_site_and_s_at_10_Pa": [12000.0, 11000.0, 10000.0], "log10_chance_per_collision": {"rev-vdW-DF2": [0.0, 0.0, 0.0], "r²SCAN+rVV10": [0.0, 0.0, 0.0], "optB88-vdW": [0.0, 0.0, 0.0], "RPBE": [0.0, 0.0, -0.1], "range": [0.0, 0.0, 0.1], "range_without_RPBE": [0.0, 0.0, 0.0]}}}, "in_rev-vdW-DF2": {"apart": {"SiH3CH3*": "Si to 2 Mo and 2 Si; H to 1 Mo (×2)", "SiH2CH3*": "Si to 1 Mo and 1 Si; H to 1 Mo", "H*": "H to 1 Mo"}, "along_the_path": {"before": {"eV_against_the_top_on_the_structures_mesh": -0.01, "parting_Si5–H8_Å": 1.91, "bonded": "Si to 2 Mo and 2 Si; H to 1 Mo (×2)"}, "top": {"eV_against_the_top_on_the_structures_mesh": 0.0, "parting_Si5–H8_Å": 2.31, "bonded": "Si to 2 Mo and 2 Si; H to 1 Mo (×2)"}, "after": {"eV_against_the_top_on_the_structures_mesh": -0.02, "parting_Si5–H8_Å": 3.04, "bonded": "Si to 1 Mo and 2 Si; H to 1 Mo (×2)"}}, "at_the_top": {"bonds_to_the_slab_Å": {"Si5–Si(s)": [2.48, 2.49], "Si5–Mo(s)": [2.76, 3.02], "H6–Mo(s)": [1.84], "H8–Mo(s)": [1.78]}, "own_bonds_Å": {"C1–H2": 1.1, "C1–H3": 1.1, "C1–H4": 1.1, "C1–Si5": 1.89, "Si5–H6": 1.78, "Si5–H7": 1.51}, "bader_charge_e": -0.42, "bader_charges_e": {"C1": -0.68, "H2": 0.01, "H3": 0.03, "H4": 0.02, "Si5": 1.68, "H6": -0.49, "H7": -0.63, "H8": -0.35}, "work_function_eV": {"clean": 4.45, "with_it": 4.44}, "d_band_centre_of_the_bonded_atoms_when_clean_eV": -0.11, "largest_move_of_a_slab_atom_Å": 0.23, "wavenumbers_cm-1": "119i 99 102 107 188 196 268 424 510 624 662 698 755 852 893 1215 1389 1395 1489 1625 2044 2932 3008 3034", "structure_Å": "C1 0.00 0.00 3.16; H2 0.96 -0.30 2.71; H3 0.13 0.97 3.66; H4 -0.29 -0.76 3.90; Si5 -1.38 0.14 1.87; H6 -1.76 -1.60 1.79; H7 -2.63 0.51 2.62; H8 -0.97 2.40 1.75; Si(s) 0.05 0.05 -0.16; Si(s) -2.72 0.59 -0.17; Mo(s) -1.75 -1.82 -0.04; Mo(s) -0.92 2.44 -0.03"}}, "notes": ["In r²SCAN+rVV10 the top lies below the reactants or the products, so the barrier is only the rise to the higher of those."], "run_times": ["a search for a fragment's poses with the learned potential PET-MAD (92 atoms): 322 s on 16 vCPUs (Intel Xeon).", "a search for a step's saddles with the learned potential PET-MAD (92 atoms): 491 s on 16 vCPUs (AMD EPYC).", "rev-vdW-DF2 search for a saddle and its ends in our DFT code, with the learned potential PET-MAD choosing the steps, 3 runs (92 atoms): 171 to 972 s each on 16 vCPUs (AMD EPYC, Intel Xeon).", "rev-vdW-DF2 relaxation of a slab in our DFT code (84 atoms): 23 s on 16 vCPUs (AMD EPYC).", "rev-vdW-DF2 single point on a slab in our DFT code, with a search for lower electronic states, 3 runs (84 to 92 atoms): 23 to 330 s each on 16 vCPUs (AMD EPYC, Intel Xeon).", "r²SCAN+rVV10 single point on a slab in our DFT code, with a search for lower electronic states, 2 runs (84 to 92 atoms): 89 to 167 s each on 16 vCPUs (AMD EPYC, Intel Xeon).", "optB88-vdW single point on a slab in our DFT code, with a search for lower electronic states, 2 runs (84 to 92 atoms): 34 to 154 s each on 16 vCPUs (AMD EPYC, Intel Xeon).", "RPBE single point on a slab in our DFT code, with a search for lower electronic states, 2 runs (84 to 92 atoms): 29 to 37 s each on 16 vCPUs (AMD EPYC).", "searches for saddles and their ends with a learned potential, and not DFT (92 atoms): 18 s on one shared H100.", "rev-vdW-DF2 force constants of an adsorbate by finite differences in our DFT code, 2 runs (92 atoms): 374 to 1,191 s each on 16 vCPUs (AMD EPYC, Intel Xeon)."]}